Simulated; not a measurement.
{"formula": "K2TmPuO6", "space_group": "Fm-3m", "property": "relaxed structure and formation energy", "method": {"name": "r²SCAN", "program": "our DFT code", "known_error": "On compounds of Pa to Cm in our tests, with or without rVV10, it missed over 50 measured formation enthalpies by 0.07 to 0.08 eV per atom and 147 volumes by 2.2% on average."}, "notes": ["A learned potential took the relaxation's first steps, and DFT finished it. No distortion of lower symmetry was looked for, except any that an order of spins or orbitals brings, so the crystal may be unstable against one.", "The values with spin–orbit coupling rest on a further run, with no atom moved and the spins started along c. All the others leave it out.", "The hull is built from a list of measured and predicted phases of these elements, in the same method. Most of those were relaxed by a learned potential and then loosely by DFT, which in a few left the potential's cell as it was.", "The density takes Pu's mass number as 244.", "Our list of phases has no other structure of this formula, so none was compared.", "Tm is calculated as trivalent, with its 4f electrons held in the core, so their moment and levels are left out. Its PAW file is pslibrary's, regenerated with an added f projector that was set by agreement with VASP.", "Holding 4f in the core leaves false steps in formation energy from one lanthanide to the next. In our tests against measurement, and relative to La₂O₃, the sesquioxides in plain r²SCAN are bound too weakly by 0.4 eV for each Pr, 0.25 for Nd and 0.1 for Sm, and too strongly by up to 0.1 for Tb to Er and 0.2 for Tm. Gd's and Lu's, with 4f in the valence, are 0.15 and 0.2 too weak on that scale. The steps are smaller in alloys. The energy above the hull mostly cancels these steps. A frozen 4f shell overstates the lanthanides' contraction. In our r²SCAN tests against measured cells, insulators' volumes were typically 2% too large with Pr or Nd and 1 to 2% too small with Dy to Tm, against 0.5% too large with Y, La or Lu. Tm's empty 4f level may really lie below the conduction band, and narrow the gap.", "A partly filled 5f shell has several states in r²SCAN, and a calculation can end in one that is up to 0.1 eV per atom above the lowest, with another gap and another ranking of the magnetic orders.", "The moments on plutonium are the spins alone, without the orbital moment, which opposes the spin and is usually as large or larger. The real moments on plutonium, and their order, may be quite different, or they may vanish.", "Plutonium has no stable isotope, so this crystal is radioactive.", "Its gap is called direct or indirect in the zone of the magnetic cell, which is twice as large as the crystal's primitive cell and folds its bands. r²SCAN puts the filled 5f levels of plutonium too high and the empty ones too low, so the real gap may be much wider than r²SCAN's, as it was by 1.5 to 2 eV in our tests of three dioxides.", "The formation energy isn't corrected for spin–orbit coupling.", "With spin–orbit coupling a gap in r²SCAN is usually too narrow, so it needn't be nearer the real one than the gap without.", "Its values with spin–orbit coupling are our DFT code's without it, plus the changes that VASP finds in r²SCAN, since our DFT code can't add it with our PAW files that hold 4f electrons in the core.", "r²SCAN can choose the wrong magnetic order, or give one to a crystal that really has none."], "structure": {"cell": {"a": 8.409}, "sites": [["K", "8c", 0.25, 0.25, 0.25], ["Tm", "4a", 0, 0, 0], ["Pu", "4b", 0.5, 0.5, 0.5], ["O", "24e", 0.2619, 0, 0]], "relaxed_in": "r²SCAN", "before_relaxation": {"source": "a calculated one from the Alexandria database", "space_group": "Fm-3m", "cell": {"a": 8.506}, "sites": [["K", "8c", 0.25, 0.25, 0.25], ["Tm", "4a", 0, 0, 0], ["Pu", "4b", 0.5, 0.5, 0.5], ["O", "24e", 0.2621, 0, 0]]}}, "values": {"formation_energy_eV_per_atom": -2.769, "energy_above_hull_meV_per_atom": 0, "band_gap_eV": 2.08, "gap_is_direct": false, "least_direct_gap_eV": 2.1, "density_g_per_cm3": 6.56, "volume_Å3_per_atom": 14.86, "magnetic_order_without_4f_moments": "antiferromagnetic", "kind_of_order_is_decided_in_this_method": true, "net_moment_without_4f_moments_μB_per_formula_unit": 0.0, "band_gap_with_spin_orbit_eV": 1.59, "dimensions_of_bonding": 3, "is_polar": false, "nearest_neighbours_Å": {"Pu–O": 2.0, "Tm–O": 2.2, "K–O": 2.97}, "neighbours": {"K": "12 O at 2.97 Å [KO₁₂ cuboctahedron]", "Tm": "6 O at 2.20 Å [TmO₆ octahedron]", "Pu": "6 O at 2.00 Å [PuO₆ octahedron]", "O": "1 Pu at 2.00 Å, 1 Tm at 2.20 Å and 4 K at 2.97 Å"}, "shortest_distances_of_other_pairs_Å": {"K–Tm": 3.64, "K–Pu": 3.64}, "lowest_mixture_of_other_formulas": [{"formula": "K2PuO4", "space_group": "I4/mmm", "share_of_atoms": 0.7, "formation_energy_eV_per_atom": -2.475, "structure_is_from": "the Materials Project"}, {"formula": "Tm2O3", "space_group": "Ia-3", "share_of_atoms": 0.25, "formation_energy_eV_per_atom": -4.015, "structure_is_from": "the Materials Project"}, {"formula": "O2", "space_group": "C2/m", "share_of_atoms": 0.05, "formation_energy_eV_per_atom": -0.028, "structure_is_from": "the Materials Project"}], "energy_above_that_mixture_meV_per_atom": -31}, "notes_on_the_results": {"notes": ["Through its 6 O, Tm shares corners with 6 Pu. Through its 6 O, Pu shares corners with 6 Tm. That count leaves out K.", "The formation energy is relative to bcc K, hcp Tm (taken without spin, though weak 5d moments would lower that metal by about 25 meV per atom in r²SCAN with 4f frozen), distorted δ-Pu (not its usual form, antiferromagnetic in r²SCAN, unlike the real metal) and O₂ molecules.", "The relaxed crystal is itself among the listed phases, one from Alexandria.", "In VASP's r²SCAN, the gap with spin–orbit coupling is 1.60 eV, against 2.09 eV without it. Its band edges weren't searched for again with spin–orbit coupling, so its gap with that may be too wide."]}, "run_times": {"relaxation_and_ground_state": ["The learned potential PET-OMat, first guess at the structure, which DFT may not use (10 atoms): 9 s on 4 vCPUs (AMD EPYC).", "Our DFT code, r²SCAN single point, 8 runs: from 4 s (10 atoms, 4×4×4 k-mesh, light settings) to 33 s (10 atoms, 8×8×8 k-mesh, spin-polarised) on 4 vCPUs (Intel Xeon), summing to 2.4 min.", "Our DFT code, r²SCAN single point, 3 runs (20 atoms, spin-polarised): from 9 s (32 k-points, light settings) to 22 s (256 k-points) on 16 vCPUs (Intel Xeon), summing to 45 s.", "Our DFT code, r²SCAN relaxation (10 atoms, 4×4×4 k-mesh, spin-polarised, 4 steps): 34 s on 4 vCPUs (Intel Xeon).", "Our DFT code, r²SCAN single point with band energies, 2 runs (20 atoms, 256 k-points, spin-polarised): 43 s (bands at 40 k-points) and 48 s (bands at 39 k-points) on 16 vCPUs (Intel Xeon)."]}}